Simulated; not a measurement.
{"formula": "Rb2TlAgCl4", "space_group": "Cmcm", "property": "relaxed structure and formation energy", "method": {"name": "r²SCAN+rVV10", "program": "our DFT code"}, "notes": ["A learned potential took the relaxation's first steps, and DFT finished it. No distortion of lower symmetry was looked for, except any that an order of spins or orbitals brings, so the crystal may be unstable against one.", "The values with spin–orbit coupling rest on a further run, with no atom moved. All the others leave it out. In our tests on six compounds, our DFT code and VASP differed by 0.01 eV per atom on average in the coupling's effect on the formation energy.", "The hull is built from a list of measured and predicted phases of these elements, in the same method. Most of those were relaxed by a learned potential and then loosely by DFT, which in a few left the potential's cell as it was.", "In our tests the cohesive energies of 22 transition metals missed by 0.4 eV per atom on average, and a compound carries its elements' errors in proportion.", "Without spin–orbit coupling, which lowers free atoms of Tl, Pb, Bi and Po, the cohesive energy is too high.", "A label such as Cl1 counts that element's sites, in the structure's order.", "The formation energy is relative to bcc Rb, hcp Tl, fcc Ag and Cl₂ molecules.", "Our list of phases has no other structure of this formula, so none was compared.", "r²SCAN+rVV10 puts Cu's and Ag's filled d levels too high, so such a compound's gap is typically 1 to 2 eV too narrow, and can close.", "With spin–orbit coupling a gap in r²SCAN+rVV10 is usually too narrow, so it needn't be nearer the real one than the gap without."], "structure": {"cell": {"a": 4.474, "b": 14.198, "c": 15.932}, "sites": [["Rb", "8f", 0, 0.3623, 0.0566], ["Tl", "4c", 0, 0.114, 0.25], ["Ag", "4c", 0, 0.8458, 0.25], ["Cl", "4a", 0, 0, 0], ["Cl", "4c", 0, 0.4382, 0.25], ["Cl", "8f", 0, 0.2826, 0.6338]], "relaxed_in": "r²SCAN+rVV10", "before_relaxation": {"source": "a calculated one from the Alexandria database", "space_group": "Cmcm", "cell": {"a": 4.492, "b": 15.13, "c": 16.336}, "sites": [["Rb", "8f", 0, 0.3674, 0.0521], ["Tl", "4c", 0, 0.1241, 0.25], ["Ag", "4c", 0, 0.8466, 0.25], ["Cl", "4a", 0, 0, 0], ["Cl", "4c", 0, 0.4345, 0.25], ["Cl", "8f", 0, 0.2753, 0.6347]]}}, "values": {"formation_energy_eV_per_atom": -1.557, "energy_above_hull_meV_per_atom": 63, "cohesive_energy_eV_per_atom": 3.11, "band_gap_eV": 3.44, "gap_is_direct": false, "least_direct_gap_eV": 3.51, "density_g_per_cm3": 4.1, "volume_Å3_per_atom": 31.63, "magnetic_order": "none", "formation_energy_with_spin_orbit_eV_per_atom": -1.533, "band_gap_with_spin_orbit_eV": 3.27, "least_direct_gap_with_spin_orbit_eV": 3.32, "dimensions_of_bonding": 3, "is_polar": false, "nearest_neighbours_Å": {"Ag–Cl": 2.59, "Rb–Cl": 3.1, "Tl–Cl": 3.25}, "neighbours": {"Rb": "6 Cl at 3.10 to 3.28 Å [RbCl₆ octahedron, angles 82 to 98°]", "Tl": "6 Cl (4 at 3.25 and 2 at 3.35 Å) [TlCl₆ trigonal prism]", "Ag": "4 Cl (2 at 2.59 and 2 at 2.60 Å) [AgCl₄ tetrahedron, angles 91 to 119°]", "Cl1": "4 Rb at 3.10 Å", "Cl2": "2 Ag at 2.59 Å (119° apart), 2 Rb at 3.26 Å and 2 Tl at 3.35 Å", "Cl3": "1 Ag at 2.60 Å, 3 Rb (1 at 3.24 and 2 at 3.28 Å) and 2 Tl at 3.25 Å"}, "shortest_distances_of_other_pairs_Å": {"Tl–Ag": 3.81, "Rb–Ag": 3.81}, "lowest_mixture_of_other_formulas": [{"formula": "Rb2AgCl3", "space_group": "Pnma", "share_of_atoms": 0.75, "formation_energy_eV_per_atom": -1.755, "structure_is_from": "the Materials Project"}, {"formula": "TlCl", "space_group": "Pm-3m", "share_of_atoms": 0.25, "formation_energy_eV_per_atom": -1.214, "structure_is_from": "the Materials Project"}], "energy_above_that_mixture_meV_per_atom": 63}, "notes_on_the_results": {"notes": ["Through its 6 Cl, Tl shares faces with 2 Tl, edges with 3 Ag, and corners with 2 Ag. Through its 4 Cl, Ag shares edges with 3 Tl, and corners with 2 Tl and 2 Ag (Ag–Cl–Ag 119°). That count leaves out Rb.", "No moments survive from a start with parallel spins.", "The band gap is indirect, from Γ to the zone-boundary point k = (0, 1, 0). The least direct gap lies at the zone-boundary point k = (0, 1, 0). Here k is in the reciprocal axes of the conventional cell."], "on_the_method": {"known_error": "On compounds with a large volume per atom in our tests, it missed measured formation enthalpies by 0.06 eV per atom and volumes by 1.7% on average. Its competing phases and elements may have used any of our builds. Put on one zero, their energies agreed within 0.13 meV per atom in nine of ten, but about one magnetic run in fifty ended in another state."}}, "run_times": {"relaxation_and_ground_state": ["The learned potential PET-MAD, first guess at the structure, which DFT may not use (16 atoms): 9 s on 4 vCPUs (AMD EPYC).", "Our DFT code, r²SCAN+rVV10 single point, 2 runs (16 atoms): 15 s (12 k-points) and 42 s (24 k-points, spin-polarised) on 4 vCPUs (Intel Xeon).", "Our DFT code, r²SCAN+rVV10 relaxation, 2 runs (16 atoms): 12 s (80 k-points, 2 steps) and 22 s (24 k-points, 7 steps) on 16 vCPUs (Intel Xeon).", "Our DFT code, r²SCAN+rVV10 single point with band energies, 2 runs (16 atoms, 24 k-points): 10 s (bands at 44 k-points) and 16 s (bands at 16 k-points) on 16 vCPUs (Intel Xeon).", "Our DFT code, r²SCAN+rVV10+SOC single point with band energies, 2 runs (16 atoms, 12 k-points): 20 s (bands at 10 k-points) and 35 s (with a search for the band edges over many further k-points) on 16 vCPUs (Intel Xeon).", "Together these used 35 vCPU-minutes."]}}